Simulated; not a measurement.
{"fragment": "Ru(cyclo[C(CHCH3)CHCHCHCH])(EtCp)", "formula": "RuC14H17", "abbreviations": {"EtCp": "ethylcyclopentadienyl, C7H9"}, "face": "CsCl-type RuSi(110)", "about": "Part of a network of reactions for the thermal atomic layer deposition of RuSi on itself. The slab was cut from the crystal at rev-vdW-DF2's lattice (a = 2.931 Å), and is 6.3 Å thick, with its lowest 50% of atoms held and Ru and Si outermost. In rev-vdW-DF2 it had the lowest surface energy of 8 endings of 5 low-index faces that aren't polar, each in its smallest cell, at chemical potentials midway between those of the film's equilibria with its two neighbouring solids. In rev-vdW-DF2's tests of this slab with Cl, CO and an adatom, a finer k-mesh than the energies' moved an energy of adsorption by up to 0.03 eV (1.5%), a wider cell (where the site was the same) by 0.02 eV (1.1%), and more held layers by 0.04 eV (2.2%), where the percentages are of those energies' mean size. The film is taken to be this form of the crystal, though it may grow in another, or be amorphous.", "method": "Plane-wave PAW DFT. rev-vdW-DF2 made the structures and vibrations, from starts that learned potentials proposed, and r²SCAN+rVV10, optB88-vdW and RPBE are single points on those structures. optB88-vdW is close kin to rev-vdW-DF2, so their agreement shows little, and RPBE has no dispersion, so it binds large fragments too weakly. A star marks what is adsorbed. Each fragment is alone in its cell on a clean face, where a film that grows is crowded and rough. Energies are electronic, with no zero-point energy unless they say so. The slab is Ru56Si56, with its lowest 56 atoms held, in a cell of 1.70 nm² by 27.5 Å, with a dipole correction. Its k-mesh is 2×2 shifted for structures and 3×3 for energies, which are extrapolated from a Gaussian smearing of 0.2 eV. Each energy had a search for lower electronic states. rev-vdW-DF2's also tested for a magnet, and the other methods have spin only where it found one. Free molecules and solids were relaxed in rev-vdW-DF2 too, in cells and meshes of their own, and each method has one cutoff for them and the slab. Atoms count as bonded within 1.22 times the sum of their covalent radii plus 0.1 Å, and hollows of different stacking aren't told apart. Wavenumbers are with the slab held still, so by the reduced mass the stretch of a bond to one of its atoms is too low, by up to about half where that atom is much the lighter.", "search": "The learned potential PET-MAD relaxed 112 starts, which were made by docking it at random sites. It then tried 96 changes to the lowest. Another learned potential relaxed 144 more starts. DFT relaxed 4 of the proposed structures.", "known_errors": ["Against 9 binding energies of H, O and small molecules on Ru, Rh and Ir, derived from measurements, the mean absolute error was 0.33 eV (29% of the mean size) in rev-vdW-DF2, 0.49 (43%) in r²SCAN+rVV10, 0.33 (29%) in optB88-vdW and 0.29 (25%) in RPBE. In rev-vdW-DF2, all of them were too strong. RPBE's error is mostly that of NH₃ and two alkanes, which it binds too weakly or not at all. In rev-vdW-DF2, 7 differences between them of over 0.2 eV (0.61 on average) were 25% off, and 100% had the right sign. So rev-vdW-DF2 missed our pass mark (0.2 eV and 25%, with differences under 50% off and 85% right in sign). Trends between faces are barely tested. No measured case had a halogen, a precursor or a large ligand, or was on Mo or a compound.", "In all 26 whole reactions that were checked against tabulated enthalpies (of metal halides, carbonyls and RuO₄), all four methods put the way from the gaseous precursor to the film too far uphill, by a mean 1.6 to 1.9 eV a molecule (47% to 57% of the mean size). Their spread doesn't show this error, and how it's shared among the steps is unknown.", "A random 75 early fragments were searched again, about three times as hard and from another seed. In rev-vdW-DF2 that found a state over 0.1 eV lower (3% of a mean formation energy) in 6 of them, by at most 0.8 eV. The larger ones among them had had about 50 to 65 starts on PET-MAD, where later ones have 112."], "first_starts_that_became_something_else_on_PET-MAD": {"Ru(cyclo[C(CHCH3)CCHCHCH])(EtCp)* + H*": 1, "Ru([CH3][CH]1[C]2[CH][CH][CH][CH]21)(EtCp)*": 1, "Ru(cyclo[C(CH2CH3)CHCCHCH])(cyclo[C(CHCH3)CHCHCHCH])* + H*": 1}, "formation_energy_eV": {"reaction": "Ru(solid) + 14 CH4(g) → Ru(cyclo[C(CHCH3)CHCHCHCH])(EtCp)* + 19.5 H2(g)", "rev-vdW-DF2": 13.7, "r²SCAN+rVV10": 15.33, "optB88-vdW": 13.66, "RPBE": 18.24, "range": "4.58 eV, 30% of their mean size (1.67 eV without RPBE)", "signs": "agree"}, "in_rev-vdW-DF2": {"bonded": "Ru to 2 Ru and 2 Si; C to 1 Ru (×2)", "bonds_to_the_slab_Å": {"Ru1–Si(s)": [2.4, 2.47], "Ru1–Ru(s)": [2.91, 2.92], "C22–Ru(s)": [2.17], "C25–Ru(s)": [2.27]}, "own_bonds_Å": {"C2–C6": 1.52, "Ru1–C9": 2.35, "C6–C9": 1.49, "Ru1–C10": 2.24, "C9–C10": 1.45, "Ru1–C12": 2.21, "C10–C12": 1.44, "Ru1–C14": 2.2, "C12–C14": 1.42, "Ru1–C16": 2.29, "C9–C16": 1.41, "C14–C16": 1.45, "Ru1–C22": 2.52, "C18–C22": 1.52, "Ru1–H23": 1.74, "C22–H23": 1.2, "C22–C24": 1.48, "C24–C25": 1.47, "C25–C27": 1.46, "C27–C29": 1.39, "C24–C31": 1.41, "C29–C31": 1.42}, "bader_charge_e": -0.45, "bader_charges_e": {"Ru1": 0.14, "C2": 0.02, "C6": 0.05, "C9": -0.05, "C10": -0.13, "C12": -0.08, "C14": -0.1, "C16": -0.1, "C18": 0.03, "C22": -0.18, "C24": -0.09, "C25": -0.15, "C27": -0.1, "C29": -0.04, "C31": -0.08}, "work_function_eV": {"clean": 5.13, "with_it": 4.12}, "d_band_centre_of_the_bonded_atoms_when_clean_eV": -1.32, "largest_move_of_a_slab_atom_Å": 0.23, "wavenumbers_cm-1": "46 64 71 74 100 103 112 125 148 155 159 183 209 224 229 244 248 294 311 316 347 357 419 421 462 540 567 574 613 616 638 736 738 749 769 783 790 806 811 817 835 860 882 886 896 974 990 991 1000 1023 1025 1042 1043 1046 1050 1053 1079 1168 1181 1214 1218 1218 1280 1291 1335 1342 1352 1356 1361 1368 1369 1375 1423 1425 1437 1439 1445 1470 1513 2019 2654 2893 2920 2931 2951 2995 3009 3014 3036 3108 3118 3121 3131 3132 3143 3149", "poses_and_their_eV_above_it_on_the_structures_mesh": [["Ru to 2 Ru and 2 Si; C to 1 Ru (×2)", 0.0], ["Ru to 2 Ru and 2 Si; C to 1 Ru (×3)", 0.05], ["C to 1 Ru (×2)", 0.07], ["Ru to 2 Ru and 2 Si; C to 1 Ru (×4); C to 1 Si (×2)", 0.12]], "structure_Å": "Ru1 0.00 0.00 1.94; C2 3.48 1.78 3.56; H3 2.80 2.45 3.01; H4 3.30 1.93 4.64; H5 4.51 2.10 3.34; C6 3.27 0.33 3.15; H7 3.97 -0.33 3.70; H8 3.57 0.20 2.08; C9 1.89 -0.19 3.32; C10 1.42 -1.48 2.85; H11 2.05 -2.22 2.36; C12 0.09 -1.71 3.34; H13 -0.50 -2.61 3.20; C14 -0.29 -0.53 4.05; H15 -1.24 -0.37 4.55; C16 0.82 0.40 4.03; H17 0.84 1.38 4.51; C18 -1.11 3.02 2.93; H19 -1.62 3.96 2.67; H20 -0.04 3.17 2.75; H21 -1.28 2.85 4.01; C22 -1.67 1.88 2.09; H23 -1.36 0.84 2.61; C24 -3.11 1.63 2.31; C25 -3.75 0.32 2.16; H26 -3.20 -0.58 2.43; C27 -5.13 0.50 2.60; H28 -5.84 -0.31 2.74; C29 -5.32 1.84 2.94; H30 -6.26 2.29 3.26; C31 -4.09 2.54 2.77; H32 -3.94 3.60 2.95; Si(s) 1.28 0.95 0.05; Si(s) -1.30 -0.91 0.14; Ru(s) -1.20 1.78 -0.02; Ru(s) 1.20 -1.63 -0.17; Ru(s) -3.65 0.10 -0.10"}, "run_times": ["a search for a fragment's poses with the learned potential PET-MAD (144 atoms): 1,559 s on 16 vCPUs (AMD EPYC).", "relaxations with a learned potential, and not DFT (144 atoms): 34 s on one shared H100.", "rev-vdW-DF2 relaxation of a slab, 5 runs (112 to 144 atoms): 51 to 713 s each on 16 vCPUs (AMD EPYC).", "rev-vdW-DF2 single point on a slab, with a search for lower electronic states, 4 runs (112 to 144 atoms): 35 to 639 s each on 16 vCPUs (AMD EPYC).", "r²SCAN+rVV10 single point on a slab, with a search for lower electronic states, 2 runs (112 to 144 atoms): 280 to 315 s each on 16 vCPUs (AMD EPYC).", "optB88-vdW single point on a slab, with a search for lower electronic states, 2 runs (112 to 144 atoms): 97 to 135 s each on 16 vCPUs (AMD EPYC, Intel Xeon).", "RPBE single point on a slab, with a search for lower electronic states, 2 runs (112 to 144 atoms): 56 to 110 s each on 16 vCPUs (AMD EPYC, Intel Xeon).", "rev-vdW-DF2 force constants of an adsorbate by finite differences in the DFT code, 6 runs (144 atoms): 878 to 2,013 s each on 16 vCPUs (AMD EPYC, Intel Xeon)."]}